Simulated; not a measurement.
{"formula": "LiNbPt6", "space_group": "P4/mmm", "property": "orbital make-up of the electronic states", "method": {"name": "r²SCAN, with Löwdin's projections of the states", "program": "our DFT code", "known_error": "In our tests on 61 crystals, our DFT code and VASP agreed within 0.05 eV on a centre and 1 point on a share nine times in ten, but another choice of orbitals often changes a share by 10 to 60% of itself, and typically moves a centre by 0.1 eV, or by 0.3 for an early metal's d and 0.7 for a metal's p."}, "notes": ["Our DFT code projects the states on free atoms' orbitals, made orthogonal by Löwdin's method, and our own script averages over energy, so counts and shares are approximate.", "A shell's centre is the mean energy of the middle 80% of its filled states, over all its element's atoms, and its marks are the means around their 10% and 90% points. Its count includes its share of the bonds, so a formally empty shell has one too.", "Energies are from the Fermi level, and states are counted down to −12 eV, or −17 for Nb 4d. A shell may have gaps between its marks, so its centre is a mean and needn't be a level. Weight in a distant band can pull a mark far out, and the centre too.", "Densities of states are of both spins, and are converged to about 5%, except beside narrow peaks and in dips. Those at the Fermi level are averaged over about 0.1 eV, so beside a steep edge they take in its tail.", "The rest of the states lies in shells that aren't named, such as most elements' outer s, or in no orbital, as between the atoms. Most metals' empty p shells aren't projected on, so their neighbours' counts and shares take in part of that weight.", "These states are calculated without spin–orbit coupling, which would split Pt 5d."], "caution": "The crystal's structure or ground state is in some doubt; see the notes after the results.", "values": {"filled_shells": {"Nb 4d": {"electrons_per_atom": 4.1, "centre_eV": -3.81, "lower_mark_eV": -6.6, "upper_mark_eV": -0.7}, "Pt 5d": {"electrons_per_atom": 8.9, "centre_eV": -3.59, "lower_mark_eV": -6.0, "upper_mark_eV": -1.1}}, "states_at_the_fermi_level_per_eV_per_atom": 0.66, "mean_states_per_eV_per_atom_in_ranges_from_the_fermi_level": {"−1.5 to 0 eV": 0.79, "−0.3 to 0 eV": 0.71, "0 to 0.3 eV": 0.52, "0 to 1.5 eV": 0.49}, "shares_at_the_fermi_level_percent": {"Pt 5d": 85, "Nb 4d": 6, "the rest": 8}, "states_at_the_fermi_level_per_eV_per_atom_of_its_element": {"Nb 4d": 0.34, "Pt 5d": 0.75}}, "structure": {"cell": {"a": 3.935, "c": 7.719}, "sites": [["Li", "1a", 0, 0, 0], ["Nb", "1b", 0, 0, 0.5], ["Pt", "1c", 0.5, 0.5, 0], ["Pt", "1d", 0.5, 0.5, 0.5], ["Pt", "4i", 0, 0.5, 0.2481]], "relaxed_in": "r²SCAN", "starting_structure": "a calculated one from the Alexandria database"}, "ground_state": {"method": "r²SCAN", "program": "our DFT code", "energy_above_hull_meV_per_atom": 23, "magnetic_order": "none"}, "notes_on_the_results": {"notes": ["Within 1.5 eV of the Fermi level the density of states, per eV and atom and averaged over about 0.1 eV, is highest (1.24) at the lower end of that range. Within 1.5 eV of the Fermi level it is lowest (0.21) at +0.60 eV.", "The remaining notes are on the crystal's structure and ground state.", "The crystal lies 23 meV per atom above another structure of this formula, one built by analogy with a form of LiPaPt₆, in space group P4/mmm too but with its atoms arranged differently."]}, "run_times": {"this_property": ["Our DFT code, r²SCAN single point with density of states (8 atoms, 405 k-points, 2,601-point k-mesh for the density of states): 14 s on 16 vCPUs (Intel Xeon)."]}}